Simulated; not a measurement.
{"formula": "K3AgF7", "space_group": "Cm", "property": "Bader charges", "method": {"name": "r²SCAN, with Bader's analysis of the density", "program": "our DFT code", "known_error": "In our tests on over 100 crystals, our DFT code's and VASP's mean charges of an element differed by 0.01 e in the median, and by about 0.3 e at most, in perchlorates, where our DFT code's match a calculation with all the electrons."}, "notes": ["Sites are numbered by element in the order of the structure's list, and are given only where an element's atoms differ by 0.05 e or more.", "A Bader charge is not an oxidation state: in a salt it's usually smaller, and in an alloy it also counts how the atoms share the space.", "Our own script averages the atoms' charges, and gives any maximum of the density on a bond between two like atoms of a non-metal or metalloid to those atoms.", "The remaining notes are on the crystal's structure and ground state.", "r²SCAN can choose the wrong magnetic order, or give one to a crystal that really has none."], "caution": "The crystal's structure or ground state is in some doubt; see the notes after the results.", "structure": {"cell": {"a": 7.235, "b": 7.674, "c": 7.046, "beta": 108.97}, "sites": [["K", "2a", 0, 0, 0], ["K", "4b", 0.1108, 0.2631, 0.549], ["Ag", "2a", 0.4976, 0, 0.0626], ["F", "2a", 0.3763, 0, 0.3029], ["F", "2a", 0.6071, 0, 0.8208], ["F", "2a", 0.9078, 0, 0.6146], ["F", "4b", 0.1755, 0.3208, 0.2029], ["F", "4b", 0.3177, 0.1765, 0.9188]], "relaxed_in": "r²SCAN", "starting_structure": "a calculated one from the Alexandria database"}, "values": {"mean_charges_e": {"K": 0.9, "Ag": 1.77, "F": -0.64}, "charges_of_unlike_sites_e": {"F1": -0.67, "F2": -0.64, "F3": -0.85, "F4": -0.57, "F5": -0.58}, "mean_basin_volumes_Å3": {"K": 19.8, "Ag": 11.1, "F": 15.8}}, "ground_state": {"method": "r²SCAN", "program": "our DFT code", "energy_above_hull_meV_per_atom": 43, "magnetic_order": "ferromagnetic", "kind_of_order_is_decided_in_this_method": false}, "notes_on_the_results": {"notes": ["The basins leave out 2% of the cell, where the density is under 0.001 electrons per bohr³.", "The remaining notes are on the crystal's structure and ground state.", "The crystal's relaxation moved far from the starting structure.", "The magnetic order is undecided, since the lowest states are too close to rank with confidence.", "Without a U, the gap in r²SCAN of a compound with moments on an open d shell can be several times too narrow."]}, "run_times": {"this_property": ["Our DFT code, r²SCAN single point with Bader charges (11 atoms, 240 k-points, spin-polarised): 23 s on 16 vCPUs (AMD EPYC)."]}}